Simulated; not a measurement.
{"property": "formation energy and charge levels of a defect in a 2D semiconductor or insulator", "host": "monolayer HfSe₂ (1T)", "formula": "HfSe2", "defect": "an interstitial of Co inside the layer", "symbol": "Co_i", "series": ["Interstitials in monolayer HfSe₂, with what is put in changing", "Monolayers with Co as an interstitial, with the host changing"], "method": "Plane-wave PAW DFT in our DFT code, on a free-standing monolayer that repeats only in its plane, with no symmetry and no vibrations. r²SCAN+rVV10 made 79 rough relaxations in a cell of 36 sites at one k-point, from different sites, remade bonds, random moves and net spins, and from the lowest neutral shapes among 120 relaxations in a learned potential. The search had no starts from the learned potential PET-MAD. In 3,051 other cases its starts gave a neutral form over 0.1 eV (4% of a typical gap) below the other first starts' in 1.0%, and such a form of another defect in 2.4%. That test covered only neutral states. r²SCAN+rVV10 relaxed the lowest few at each charge in the main cell of 108 sites at Γ, and HSE06, which has no dispersion here, relaxed the lowest few of those, and each charge's shape at the next. r²SCAN+rVV10 also tried HSE06's lowest. rev-vdW-DF2 relaxed only r²SCAN+rVV10's lowest, or failing that HSE06's. Each of these three functionals has its own lattice, which is held. Forces were brought under 0.025 eV/Å. The charges from −2 to +2 were tried. The screened hybrid is a single point on HSE06's structure. It is r²SCAN with a share of exact exchange that follows the sheet's calculated screening, from 8% at short range to 100% at long range. Spin–orbit coupling is only in the values that name it, which are single points with any moment along the normal. Each listed charge's lowest state in the main cell was tested by our DFT code's search for lower electronic states. A charged cell is corrected to a lone defect by our own form of the dielectric-slab correction (after Komsa and others, Phys. Rev. X 4, 031044), with r²SCAN+rVV10's static polarisabilities and the far atoms' potentials. The large cell has 192 sites.", "lab_check_and_known_error": "This kind missed its lab check for levels, sites and ionisation energies, and passed it for the type of doping. The levels were measured by tunnelling in Mo and W dichalcogenides on substrates, while these sheets are free, and are themselves uncertain by 0.1 to 0.35 eV. With spin–orbit shifts added, HSE06's one-electron levels missed 21 measured depths by 0.30 eV on average (14% of the gap, against a mark of 10%), mostly by being shallower, and ordered 87% of clearly different pairs rightly. Its charge transition levels missed 12 by 0.29 eV (15%), the screened hybrid's by 0.27 (14%), and both ordered only 55% rightly. HSE06 had the measured type of doping in 24 of 26 cases, and the site, shape or spin in 10 of 14, some of them measured on thicker crystals, and two hosts' ionisation energies missed by 3% on average. Before doubtful measurements were set aside those were 25 of 29, 10 of 15 and, for three hosts, 6%. No formation energy was checked against a measurement. In r²SCAN+rVV10, and mostly in Mo and W dichalcogenides, a cell about twice as large moved formation energies and levels by 0.02 eV on average (under 1% of the mean energy or gap), though a shallow carrier's can move by 0.2. In that functional VASP repeated 49 formation energies to 0.02 eV on average (0.7% of their mean size), and 99 levels to under 0.01 eV (0.3% of the gap). In 59 cases from across this kind, a search with three times the starts found an HSE06 state that was over 0.1 eV lower (4% of a typical gap) at 10 of 195 charges, by up to 0.85 eV, though at none in a Mo or W dichalcogenide.", "definitions": "A defect counts as named while its guests stay near their sites and no other atom leaves its own by most of a bond. Other defects of the same atoms, such as swaps, weren't searched in full. Charge transition levels are thermodynamic, between the lowest shapes and spins found at each charge, and include the weakly screened energy of charging a sheet in vacuum. Of the band gaps, only the screened hybrid's and G₀W₀'s have that energy too, so a level just beyond another method's edge (a negative depth) can be inside a free sheet's gap. The screened hybrid's depths can be a few tenths of an eV too large, as its gap is mostly wider than G₀W₀'s and lacks spin–orbit coupling. A substrate or a dielectric would narrow the gap, and make donors and acceptors shallower. A carrier spreads over the cell if its mean weight on the outer half of the atoms is over 60% of that on all. A charge that is only such a carrier isn't counted, and a method that doesn't hold a charge has no value for its levels. A defect that is positive at mid-gap acts as a donor, and one that is negative as an acceptor, while a neutral one may still be a deep trap. There two charges are given where a level lies within 0.1 eV, and a neutral defect's spread carrier counts as given up. The screening length is 2π times the in-plane polarisability. One-electron levels are Kohn–Sham eigenvalues above that method's valence band, aligned by the far atoms with no charge correction. They're among the ten bands on either side of the last filled one, less those that spread over the cell. Without spin or spin–orbit coupling each holds two electrons. HSE06's solid reservoirs have r²SCAN+rVV10's cells, which are scaled to its own minimum unless they hold layers, chains or molecules. In a limit that is rich in one of the host's elements, the monolayer sets the other's, and no further compound is considered. A method in which the monolayer is unstable against its elements has no such limits. Heights count from the bent sheet, and nearest atoms are in Å from the defect's middle, with z along the normal. Moments are Hirshfeld's. A small v is a vacancy.", "notes": ["The functionals differ over magnetic metals, and HSE06 suits them least, so formation energies from metallic Co are less sure, though the levels don't rest on that. In HSE06, r²SCAN+rVV10 and rev-vdW-DF2 that metal has 2.0, 1.7 and 1.6 μB, and a cohesion of 3.2, 4.9 and 5.2 eV an atom.", "At the charge +2, HSE06 didn't hold a further hole at the defect.", "At the charge -1, HSE06 didn't hold a further electron at the defect.", "At the charge -2, r²SCAN+rVV10 didn't hold a further electron at the defect."], "host_values": {"lattice_constants_Å": {"HSE06": [3.771], "r²SCAN+rVV10": [3.755], "rev-vdW-DF2": [3.75]}, "bonds_in_HSE06_Å": {"Hf–Se": [2.68]}, "band_gap_eV": {"HSE06": 1.36, "screened hybrid": 2.06, "r²SCAN+rVV10": 0.95, "rev-vdW-DF2": 0.57, "r²SCAN+rVV10 with spin–orbit coupling": 0.78, "G₀W₀ from r²SCAN, on HSE06's structure": 2.03}, "valence_band_from_the_vacuum_eV": {"HSE06": -6.14, "screened hybrid": -6.49, "r²SCAN+rVV10": -5.9, "rev-vdW-DF2": -5.69, "r²SCAN+rVV10 with spin–orbit coupling": -5.71}, "static_screening_length_in_r²SCAN+rVV10_Å": 133.8, "formation_energy_eV_per_formula_unit": {"HSE06": -4.65, "r²SCAN+rVV10": -4.4, "rev-vdW-DF2": -3.82}}, "formation_energy_when_neutral_eV": {"from hcp Co": {"HSE06": 0.99, "r²SCAN+rVV10": 1.26, "rev-vdW-DF2": 1.14, "r²SCAN+rVV10 in the large cell": 1.28}}, "energy_released_as_the_free_neutral_atom_joins_the_sheet_eV": {"HSE06": 2.25, "r²SCAN+rVV10": 3.63, "rev-vdW-DF2": 4.03, "r²SCAN+rVV10 in the large cell": 3.61}, "charge_with_the_Fermi_level_at_mid_gap": {"HSE06": "+1", "screened hybrid": "+1 or 0", "r²SCAN+rVV10": "+1 or 0", "rev-vdW-DF2": "0"}, "charges_stable_within_the_gap": {"HSE06": [1, 0], "screened hybrid": [1, 0]}, "charge_transition_levels": [{"transition": "(+1/0)", "from_the_vacuum_eV": {"HSE06": -5.18, "screened hybrid": -5.37, "r²SCAN+rVV10": -5.5, "rev-vdW-DF2": -5.68, "r²SCAN+rVV10 with spin–orbit coupling": -5.49, "r²SCAN+rVV10 in the large cell": -5.5}, "above_the_valence_band_eV": {"HSE06": 0.96, "screened hybrid": 1.12, "r²SCAN+rVV10": 0.39, "rev-vdW-DF2": 0.01, "r²SCAN+rVV10 with spin–orbit coupling": 0.22, "r²SCAN+rVV10 in the large cell": 0.39}, "below_the_conduction_band_eV": {"HSE06": 0.4, "screened hybrid": 0.93, "r²SCAN+rVV10": 0.56, "rev-vdW-DF2": 0.55, "r²SCAN+rVV10 with spin–orbit coupling": 0.56, "r²SCAN+rVV10 in the large cell": 0.56}}], "agreement_of_the_methods": "HSE06, r²SCAN+rVV10 and rev-vdW-DF2 agree on the sign of the formation energy from the elements, and span 0.27 eV, or 21% of the largest. HSE06, screened hybrid, r²SCAN+rVV10 and rev-vdW-DF2 disagree on its charge at mid-gap, though a level lies close to there. From the vacuum, the 4 functionals' (+1/0) levels span 0.50 eV, or 37% of HSE06's gap.", "states": [{"charge": 1, "method": "HSE06", "net_spin_μB": 2, "structure": "One Co lies 1.41 Å from the sheet's middle plane, in line with a site of Se on the sheet's far side along the normal, with 4 Se at 2.31, 2.36 (×2) and 2.72 Å and 3 Hf at 2.74 Å.", "largest_moments_μB": ["Co 1.85", "Se 0.06", "Se 0.06"], "Bader_charges_e": ["Co +0.32"], "one_electron_levels_in_the_gap_eV": {"HSE06": [], "r²SCAN+rVV10 with spin–orbit coupling": ["0.61: empty"]}, "charge_correction_eV": 0.46, "nearest_atoms": ["Co 0.00 0.00 -1.52", "Se -1.99 -1.15 -1.75", "Se 0.04 2.35 -1.71", "Se 2.06 -1.14 -1.71", "Se 0.04 0.02 1.20", "Hf 2.06 1.19 -0.15", "Hf 0.07 -2.33 -0.07", "Hf -1.98 1.22 -0.07"]}, {"charge": 0, "method": "HSE06", "net_spin_μB": 1, "structure": "One Co lies 1.23 Å from the sheet's middle plane, in line with a site of Se on the sheet's far side along the normal, with 4 Se at 2.33 (×3) and 2.59 Å and 3 Hf at 2.62 Å.", "largest_moments_μB": ["Co 1.36", "Hf -0.10", "Hf -0.10", "Hf -0.10"], "Bader_charges_e": ["Co +0.06"], "one_electron_levels_in_the_gap_eV": {"HSE06": ["0.33 (×2): down, filled, 51% on Se, 28% on Co, 21% on Hf"], "r²SCAN+rVV10 with spin–orbit coupling": ["0.12: filled", "0.17: filled"]}, "nearest_atoms": ["Co 0.00 0.00 -1.31", "Se 2.00 -1.15 -1.68", "Se 0.00 2.31 -1.68", "Se -2.00 -1.15 -1.68", "Se 0.00 0.00 1.28", "Hf 2.01 1.16 -0.09", "Hf 0.00 -2.32 -0.09", "Hf -2.01 1.16 -0.09"], "next_states_found": [{"higher_by_eV": {"HSE06": 0.15}, "net_spin_μB": 3, "structure": "One Co lies 1.43 Å from the sheet's middle plane, in line with a site of Se on the sheet's far side along the normal, with 4 Se at 2.31, 2.36 (×2) and 2.77 Å and 3 Hf at 2.75 Å."}]}], "run_times": ["r²SCAN+rVV10 single point in our DFT code (36 atoms): 17 s on 4 vCPUs (AMD EPYC).", "r²SCAN+rVV10 rough relaxations of the search, up to eight in turn, in our DFT code, 19 runs (37 atoms): 143 to 2,102 s each on 4 vCPUs (AMD EPYC 9755).", "relaxations with a learned potential, and not DFT (37 atoms): 7 s on one shared H100.", "r²SCAN+rVV10 single point in our DFT code, 4 runs (108 to 109 atoms): 94 to 445 s each on 16 vCPUs (AMD EPYC, AMD EPYC 9755, Intel Xeon 6975P-C).", "r²SCAN+rVV10 relaxation in our DFT code, in which at least one calculation stopped for want of memory, 5 runs (109 atoms): 429 to 762 s each on 16 vCPUs (AMD EPYC 9755).", "r²SCAN+rVV10 relaxation in our DFT code, 7 runs (109 to 193 atoms): 20 to 48 s each on one H100.", "HSE06 single point in our DFT code (108 atoms): 14 s on one H200.", "HSE06 relaxation in our DFT code, 8 runs (109 atoms): 19 to 51 s each on one H100.", "r²SCAN+rVV10 relaxation in our DFT code (109 atoms): 195 s on 16 vCPUs (Intel Xeon 6975P-C).", "HSE06 search for a lower electronic state in our DFT code, 3 runs (109 atoms): 63 to 137 s each on one H100.", "r²SCAN+rVV10 search for a lower electronic state in our DFT code, 2 runs (109 atoms): 1,289 to 1,596 s each on 16 vCPUs (AMD EPYC 9755).", "screened hybrid single point in our DFT code (108 atoms): 45 s on one H200.", "screened hybrid single point with a search for a lower electronic state in our DFT code, 2 runs (109 atoms): 232 to 357 s each on one H100.", "rev-vdW-DF2 single point in our DFT code (108 atoms): 38 s on 16 vCPUs (AMD EPYC).", "rev-vdW-DF2 relaxation with a search for a lower electronic state in our DFT code, 2 runs (109 atoms): 613 to 629 s each on 16 vCPUs (AMD EPYC 9755).", "r²SCAN+rVV10 spin–orbit single point in our DFT code (108 atoms): 25 s on one H200.", "r²SCAN+rVV10 spin–orbit single point with a search for a lower electronic state in our DFT code, 2 runs (109 atoms): 65 to 89 s each on one H100.", "r²SCAN+rVV10 single point in our DFT code (192 atoms): 19 s on one H200.", "r²SCAN+rVV10 search for a lower electronic state in our DFT code, in which at least one calculation stopped for want of memory (109 atoms): 629 s on 16 vCPUs (Intel Xeon Platinum 8488C).", "r²SCAN+rVV10 search for a lower electronic state in our DFT code (109 atoms): 53 s on one H100."]}